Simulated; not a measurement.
{"formula": "FrZnCrF6", "space_group": "Imma", "property": "magnetic ground state among collinear orders", "method": {"name": "r²SCAN+U (U = 1 eV on Cr)", "program": "dft", "known_error": "On oxides and halides with a U in our tests, it told rightly whether a magnet has a net moment or is an antiferromagnet in 158 of 184, missed measured ordered moments by 0.3 μB on average, and gave an order to 10 of 11 that really have none."}, "notes": ["The moments are spins alone, and a site's is that within a sphere whose radius is about 0.4 of its atom's shortest bond.", "The values with spin–orbit coupling rest on a further run, with no atom moved and the spins started along c. All the others leave it out.", "Nearly all the compounds of Fr from which the hull is built are copies of like elements' compounds, so a missing competing phase is likelier than usual.", "In our tests on five chlorides and bromides, the gap in r²SCAN with a U was up to 1.5 eV too narrow. We have tested no fluoride, whose gap may be several eV too narrow."], "caution": "Some of these results are doubtful; see the notes after them.", "structure": {"cell": {"a": 7.33, "b": 7.333, "c": 10.456}, "sites": [["Fr", "4e", 0, 0.25, 0.6213], ["Zn", "4c", 0.25, 0.25, 0.25], ["Cr", "4a", 0, 0, 0], ["F", "4e", 0, 0.25, 0.3207], ["F", "4e", 0, 0.25, 0.9407], ["F", "16j", 0.1857, 0.0488, 0.122]], "relaxed_in": "r²SCAN+U (U = 1 eV on Cr)", "starting_structure": "a guess, made by putting other elements into another crystal's structure, with its cell estimated from like compounds, by learned potentials and a fit to DFT's volumes"}, "values": {"magnetic_order": "antiferromagnetic", "kind_of_order_is_decided_in_this_method": true, "net_moment_μB_per_formula_unit": 0.0, "site_moments_μB": {"Cr": [2.4, -2.4]}, "with_spin_orbit": {"sizes_of_spin_moments_μB": {"Cr": 2.39}}, "without_it_on_the_same_k_points": {"sizes_of_spin_moments_μB": {"Cr": 2.4}}, "list_of_orders": [{"order": "spins opposed in all of the Cr–Cr pairs at 3.67 Å, none at 6.38 Å and none at 7.33 Å", "energy_meV_per_magnetic_atom": -0.8}, {"order": "spins opposed in all of the Cr–Cr pairs at 3.67 Å, half at 6.38 Å and half at 7.33 Å", "energy_meV_per_magnetic_atom": -0.8}, {"order": "the ground state's order (spins opposed in all of the Cr–Cr pairs at 3.67 Å, all at 6.38 Å and none at 7.33 Å)", "energy_meV_per_magnetic_atom": -0.7}, {"order": "spins opposed in half of the Cr–Cr pairs at 3.67 Å, half at 6.38 Å and half at 7.33 Å", "energy_meV_per_magnetic_atom": -0.2}, {"order": "parallel spins", "energy_meV_per_magnetic_atom": 0}]}, "ground_state": {"method": "r²SCAN+U", "program": "dft", "energy_above_hull_meV_per_atom": 0}, "notes_on_the_results": {"notes": ["By their coarse meshes of k-points, the list's energies can be several meV off.", "The lowest orders that were compared lie within 1 meV per magnetic atom of each other, so in this method the crystal would order only below about 10 K, if at all, unless other pairs of spins couple more strongly.", "Spins are opposed in all of the Cr–Cr pairs at 3.67 Å. The spins form alternating (011) layers, 3.0 Å apart. The pairs that F bridges at over 140° are Cr–F–Cr at 3.67 Å (143°), all opposed.", "This is the lowest state found from ten collinear starts. The list's distances and energies, per Cr, are from rougher runs with fewer k-points, on the structure relaxed from parallel spins. With the full k-points, and relaxed only where that promised a gain, this state lies 0.7 meV per Cr below parallel spins. Relaxing this order promised next to no gain, so its structure is the one to which the parallel start relaxed. The order that is lowest in the list has no final run to set against this one, so the pattern of the opposed spins is in doubt. The list leaves out further states, from −0.2 up."]}}